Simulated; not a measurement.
{"formula": "Li2Ba3TaO6", "space_group": "P-3m1", "property": "orbital make-up of the electronic states", "method": {"name": "r²SCAN, with Löwdin's projections of the states", "program": "our DFT code", "known_error": "In our tests on 61 crystals, our DFT code and VASP agreed within 0.05 eV on a centre and 1 point on a share nine times in ten, but another choice of orbitals often changes a share by 10 to 60% of itself, and typically moves a centre by 0.1 eV, or by 0.3 for an early metal's d and 0.7 for a metal's p."}, "notes": ["Our DFT code projects the states on free atoms' orbitals, made orthogonal by Löwdin's method, and our own script averages over energy, so counts and shares are approximate.", "A shell's centre is the mean energy of the middle 80% of its filled states, over all its element's atoms, and its marks are the means around their 10% and 90% points. Its count includes its share of the bonds, so a formally empty shell has one too.", "What a shell has below the lowest energy that is counted, as in the 2s bands of N, O and F, is left out, so its count can be short.", "Energies are from the Fermi level, and states are counted down to −12 eV, or −17 for Ba 5p. A shell may have gaps between its marks, so its centre is a mean and needn't be a level. Weight in a distant band can pull a mark far out, and the centre too.", "Densities of states are of both spins, and are converged to about 5%, except beside narrow peaks and in dips. Those at the Fermi level are averaged over about 0.1 eV, so beside a steep edge they take in its tail.", "The empty d shell of Ba is projected on for the shares, and not for the counts.", "The d shell of Ba is wide enough to take in part of the neighbours' states, so its weight at the Fermi level can be too high.", "These states are calculated without spin–orbit coupling, which would split Ba 5p and Ta 5d.", "The remaining notes are on the crystal's structure and ground state.", "Without a U, r²SCAN can turn an insulating oxide or halide with moments into a metal.", "r²SCAN can give a metal moments that are too large, or that the real one lacks, and can choose the wrong order."], "caution": "Some of these results are doubtful; see the notes after them.", "values": {"filled_shells": {"Ba 5p": {"electrons_per_atom": 5.9, "centre_eV": -13.67, "lower_mark_eV": -14.1, "upper_mark_eV": -13.0}, "Ta 5d": {"electrons_per_atom": 2.3, "centre_eV": -5.7, "lower_mark_eV": -6.1, "upper_mark_eV": -5.1}, "O 2p": {"electrons_per_atom": 5.2, "centre_eV": -4.27, "lower_mark_eV": -6.0, "upper_mark_eV": -3.1}}, "states_at_the_fermi_level_per_eV_per_atom": 0.13, "mean_states_per_eV_per_atom_in_ranges_from_the_fermi_level": {"−1.5 to 0 eV": 0.056, "−0.3 to 0 eV": 0.11, "0 to 0.3 eV": 0.19, "0 to 1.5 eV": 0.18}, "shares_at_the_fermi_level_percent": {"Ba 5d": 43, "O 2p": 8, "Ta 5d": 2, "the rest": 47}, "states_at_the_fermi_level_per_eV_per_atom_of_its_element": {"Ba 5d": 0.22, "Ta 5d": 0.03, "O 2p": 0.022}}, "structure": {"cell": {"a": 5.842, "c": 6.963}, "sites": [["Li", "2d", "1/3", "2/3", 0.2338], ["Ba", "1a", 0, 0, 0], ["Ba", "2d", "1/3", "2/3", 0.6429], ["Ta", "1b", 0, 0, 0.5], ["O", "6i", 0.1598, 0.8402, 0.3304]], "relaxed_in": "r²SCAN", "starting_structure": "a calculated one from the Alexandria database"}, "ground_state": {"method": "r²SCAN", "program": "our DFT code", "energy_above_hull_meV_per_atom": 22, "magnetic_order": "ferromagnetic", "kind_of_order_is_decided_in_this_method": false}, "notes_on_the_results": {"notes": ["Within 1.5 eV of the Fermi level the density of states, per eV and atom and averaged over about 0.1 eV, is highest (0.29) at +1.25 eV. It stays above half of that from +1.02 to +1.43 eV. Unaveraged, it is under 0.002, as in a gap or a very light band, from about −2.68 to −1.38 eV.", "The rest of the states lies in shells that aren't named, such as most elements' outer s, or in no orbital, as between the atoms. At the Fermi level it is so large that the named shells are a poor description. Most metals' empty p shells aren't projected on, so their neighbours' counts and shares take in part of that weight.", "The remaining notes are on the crystal's structure and ground state.", "The magnetic order is undecided, since no order with opposed spins was tried.", "The ground state's Fermi level lies about 1.4 eV above a gap of about 1.3 eV, with 1 electron between them for every 12 atoms."]}, "run_times": {"this_property": ["Our DFT code, r²SCAN single point with density of states, 2 runs (12 atoms, 245 k-points, 1,690-point k-mesh for the density of states, spin-polarised): 1.8 to 2.0 min each on 16 vCPUs (Intel Xeon).", "Of these, the runs added for the analysis of the shells (methods run: r²SCAN) used 33 vCPU-minutes.", "Of these, the runs added for the analysis of the Fermi level (methods run: r²SCAN) used 29 vCPU-minutes.", "A calculation may also rest on runs that weren't added for it."]}}